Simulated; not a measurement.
{"formula": "La4NBr5", "space_group": "C2/m", "property": "band gap", "method": {"name": "HSE06, without phonons or spin–orbit coupling", "program": "dft", "known_error": "In our tests HSE06 closed several narrow gaps, of up to 0.3 eV, and an optical one of 0.75 eV. A zero can also be false where the real crystal has a lower symmetry."}, "notes": ["The calculation keeps the crystal's symmetry, so it could miss a gap that needs orbitals or charges to order, or atoms to pair."], "caution": "The crystal's structure or ground state is in some doubt; see the notes after the results.", "structure": {"cell": {"a": 18.167, "b": 3.947, "c": 8.379, "beta": 104.48}, "sites": [["La", "4i", 0.1424, 0, 0.0779], ["La", "4i", 0.4991, 0, 0.2052], ["N", "2a", 0, 0, 0], ["Br", "2c", 0, 0, 0.5], ["Br", "4i", 0.3269, 0, 0.1805], ["Br", "4i", 0.3319, 0, 0.6413]], "relaxed_in": "r²SCAN+rVV10", "starting_structure": "a calculated one from the Open Quantum Materials Database"}, "values": {"band_gap_eV": 0.0}, "ground_state": {"method": "r²SCAN+rVV10", "program": "dft", "energy_above_hull_meV_per_atom": 35, "band_gap_eV": 0.0, "magnetic_order": "none"}, "notes_on_the_results": {"notes": ["The valence and conduction bands overlap, by at least 0.05 eV.", "The remaining notes are on the crystal's structure and ground state.", "The ground state's bands, in r²SCAN+rVV10, touch or overlap only slightly, and that functional can close a real gap."]}, "run_times": {"this_property": ["HSE06 single point with band energies (10 atoms, 80 k-points, bands at 6 k-points): 17 s on 16 vCPUs (AMD EPYC)."]}}